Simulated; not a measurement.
{"formula": "CsTa(PO4)2", "space_group": "C2/m", "property": "Seebeck coefficient against doping and temperature", "of": {"carriers": "holes"}, "method": {"name": "Boltzmann equation at a constant relaxation time, on r²SCAN's bands with spin–orbit coupling", "program": "The DFT code and BoltzTraP2 26.3.1", "known_error": "In our only tests with gaps over 1 eV in r²SCAN, on three oxides and TiCoSb, whose gaps reach 2.2 eV, it fell short of all 14 measured coefficients, typically by a third. Our checks add no k-points between the lines that a note describes, so a value can occasionally be off by several times what they show, above all where many bands cross near an edge, as in a supercell."}, "notes": ["Each mass is that of one parabolic band with as many holes and the same conductivity or Seebeck coefficient.", "The values without an axis are for grains of all orientations side by side. In so low a symmetry the axes are the conductivity's principal ones, which are found anew at each doping and temperature.", "While one sign of carrier conducts, the coefficient depends on how the relaxation time changes with energy, and not on its length. The second set of values has scattering in proportion to the density of states, which in doped crystals missed measurements by more, nearly always falling short, and sometimes had the wrong sign.", "Doping only moves the Fermi level in the static crystal's bands, which is crude at 10²¹ per cm³. Phonon drag and polarons are left out, and whether the crystal can be so doped or so heated isn't calculated.", "The remaining notes are on the crystal's structure and ground state.", "In a wide-gap oxide of Ti, V, Nb, Ta, Mo or W, the gap in r²SCAN is typically 0 to 15% below the measured edge of absorption, by our tests."], "caution": "Some of these results are doubtful; see the notes after them.", "structure": {"cell": {"a": 8.737, "b": 5.246, "c": 8.879, "beta": 93.39}, "sites": [["Cs", "2a", 0, 0, 0], ["Ta", "2c", 0, 0, 0.5], ["P", "4i", 0.3563, 0, 0.6922], ["O", "4i", 0.2113, 0, 0.5813], ["O", "4i", 0.322, 0, 0.8531], ["O", "8j", 0.0486, 0.2636, 0.3521]], "relaxed_in": "r²SCAN", "starting_structure": "a calculated one from the Materials Project"}, "values": {"net_doping_per_cm3": [1e+18, 1e+19, 1e+20, 1e+21], "seebeck_coefficient_microvolt_per_K": {"300 K": [718, 520, 322, 125], "600 K": [788, 590, 391, 196], "900 K": [835, 636, 438, 242]}, "seebeck_coefficient_with_scattering_by_density_of_states_microvolt_per_K": {"300 K": [695, 496, 298, 98], "600 K": [754, 555, 357, 158], "900 K": [804, 605, 407, 211]}, "seebeck_coefficient_by_axis_microvolt_per_K": {"best conducting": {"300 K": [714, 515, 317, 117], "600 K": [771, 572, 374, 176], "900 K": [814, 616, 417, 220]}, "second": {"300 K": [751, 552, 355, 164], "600 K": [838, 639, 441, 247], "900 K": [874, 675, 477, 279]}, "third": {"300 K": [707, 509, 311, 123], "600 K": [809, 611, 414, 225], "900 K": [867, 669, 471, 277]}}, "conductivity_over_relaxation_time_1e18_per_ohm_m_s": {"300 K": [0.0048, 0.048, 0.47, 4.1], "600 K": [0.0029, 0.029, 0.28, 2.5], "900 K": [0.0019, 0.019, 0.19, 1.7]}, "conductivity_over_relaxation_time_by_axis_1e18_per_ohm_m_s": {"best conducting": {"300 K": [0.011, 0.11, 1.1, 9.2], "600 K": [0.006, 0.06, 0.59, 5.1], "900 K": [0.0036, 0.036, 0.36, 3.2]}, "second": {"300 K": [0.002, 0.02, 0.2, 2.0], "600 K": [0.0017, 0.017, 0.17, 1.7], "900 K": [0.0014, 0.014, 0.14, 1.4]}, "third": {"300 K": [0.0014, 0.014, 0.13, 1.1], "600 K": [0.00085, 0.0085, 0.084, 0.76], "900 K": [0.00064, 0.0064, 0.064, 0.61]}}, "fermi_level_below_the_valence_band_top_eV": {"300 K": [-0.17, -0.11, -0.05, 0.03], "600 K": [-0.39, -0.27, -0.15, -0.02], "900 K": [-0.63, -0.45, -0.27, -0.09]}, "conductivity_mass_in_electron_masses": {"300 K": [5.9, 5.9, 6.0, 6.9], "600 K": [9.9, 9.9, 10, 11], "900 K": [15, 15, 15, 16]}, "seebeck_mass_in_electron_masses": {"300 K": [5.7, 5.7, 5.6, 4.8], "600 K": [4.9, 4.9, 4.9, 4.7], "900 K": [4.7, 4.7, 4.7, 4.6]}, "highest_power_factor_over_relaxation_time_1e10_W_per_m_K2_s": {"300 K": 7.5, "600 K": 9.6, "900 K": 10}, "doping_at_that_power_factor_per_cm3": {"300 K": 5e+20, "600 K": 1e+21, "900 K": 1e+21}, "seebeck_coefficient_at_that_power_factor_microvolt_per_K": {"300 K": 187, "600 K": 196, "900 K": 242}, "gap_of_these_bands_eV": 3.9}, "ground_state": {"method": "r²SCAN", "program": "dft", "energy_above_hull_meV_per_atom": 0, "magnetic_order": "none"}, "notes_on_the_results": {"notes": ["The holes are so heavy that they may hop rather than move in bands, which the calculation assumes.", "The bands have a gap of 3.90 eV, against a gap of 3.98 eV without spin–orbit coupling.", "Within 0.3 eV of their top, the valence bands have maxima at the zone-boundary point k = (1, 0, −0.5) (one valley), at the zone-boundary point k = (1, 0, 0) (one valley, 0.13 eV lower), at the zone-boundary point k = (0, 0, 0.5) (one valley, 0.16 eV lower) and at the zone-boundary point k = (1, 0, 0) (one valley, 0.19 eV lower). Here k is in the reciprocal axes of the conventional cell. Valleys with a barrier of under 15 meV between them count as one. Where two bands cross, the interpolation can make the crossing look like a valley.", "The sums count the calculated bands' states within 1.2 eV of the band edges, with BoltzTraP2's limit on the Fermi function's argument (fd._FD_XMAX) set to 60. For the second set, our script finds the mean squared velocity at each energy in bins of 0.005 meV, on up to eight randomly shifted k-meshes.", "BoltzTraP2 interpolated the bands from 387 k-points that symmetry leaves distinct, and misses further points near the edges by about 1 meV. The crystal's lattice planes lie up to 8.9 Å apart, so each k-point near a band edge was put on a line of 12 across the zone, at right angles to those planes. As a check, the sums were repeated with lines of half as many, and with a Fourier series that is smoother from one line to the next, each time with other random shifts. That changes the given tables of Seebeck coefficients and conductivities by 1% or less, with a coefficient's size taken as at least 86 μV/K and at most 500.", "The highest power factor is sought among the dopings of 10¹⁷ to 10²¹ per cm³ that give the coefficient the carriers' own sign, and leave the Fermi level within 0.5 eV of the gap. At 600 and 900 K it is still rising at one of those limits."]}, "run_times": {"this_property": ["r²SCAN+SOC single point with band energies, 2 runs (12 atoms, 50 k-points): 16 s (bands at 53 k-points) and 25 s (bands at 123 k-points) on 16 vCPUs (Intel Xeon).", "r²SCAN+SOC single point with band energies, 2 runs (12 atoms, 50 k-points): 2.9 min (bands at 129 k-points) and 3.2 min (bands at 128 k-points) on 4 vCPUs (Intel Xeon).", "BoltzTraP2, band interpolation and Boltzmann transport, 3 runs (12 atoms, 9 bands): from 16 s (387 irreducible k-points) to 19 s (198 irreducible k-points) on 4 vCPUs (AMD EPYC), summing to 52 s.", "BoltzTraP2, band interpolation and search for valleys (12 atoms, 9 bands, 136 irreducible k-points): 2 s on 4 vCPUs (Intel Xeon).", "Together these used 39 vCPU-minutes."]}}